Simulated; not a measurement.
{"formula": "ReCl2F6", "space_group": "Pc", "property": "relaxed structure and formation energy", "method": {"name": "r²SCAN+rVV10", "program": "dft", "known_error": "On crystals of molecules or chains in our tests, it missed measured formation enthalpies by 0.07 eV per atom and volumes by 3% on average; but in 131 F-rich crystals, r²SCAN+rVV10, mostly without a U, made every volume smaller than the measured one, by 6% on average. Its competing phases and elements may have used any of our builds. Put on one zero, their energies agreed within 0.13 meV per atom in nine of ten, but about one magnetic run in fifty ended in another state."}, "notes": ["A learned potential took the relaxation's first steps, and DFT finished it. No distortion of lower symmetry was looked for, except any that an order of spins or orbitals brings, so the crystal may be unstable against one.", "The values with spin–orbit coupling rest on a further run, with no atom moved and the spins started along c. All the others leave it out.", "The hull is built from a list of measured and predicted phases of these elements, in the same method. Most of those were relaxed by a learned potential and then loosely by DFT, which in a few left the potential's cell as it was.", "In our tests the cohesive energies of 22 transition metals missed by 0.4 eV per atom on average, and a compound carries its elements' errors in proportion.", "The cohesive energy is relative to free atoms, and not to free molecules.", "A label such as Cl1 counts that element's sites, in the structure's order.", "The formation energy is relative to hcp Re, Cl₂ molecules and F₂ molecules.", "Without a U, the gap in r²SCAN+rVV10 of a compound with moments on an open d shell can be several times too narrow.", "The magnetic orders were compared without spin–orbit coupling, which is strong on Re, and can change which is lowest.", "r²SCAN+rVV10 can choose the wrong magnetic order, or give one to a crystal that really has none."], "caution": "Some of these results are doubtful; see the notes after them.", "structure": {"cell": {"a": 4.826, "b": 4.702, "c": 14.107, "beta": 90.51}, "sites": [["Re", "2a", 0, 0.3106, 0], ["Cl", "2a", 0.4147, 0.0393, 0.2467], ["Cl", "2a", 0.5842, 0.4264, 0.256], ["F", "2a", 0.139, 0.5513, 0.9101], ["F", "2a", 0.1395, 0.5278, 0.0976], ["F", "2a", 0.3119, 0.0836, -0.0026], ["F", "2a", 0.6882, 0.5377, 1.0026], ["F", "2a", 0.8596, 0.0961, 0.9019], ["F", "2a", 0.8616, 0.0676, 0.0893]], "relaxed_in": "r²SCAN+rVV10", "before_relaxation": {"source": "a calculated one from the Alexandria database", "space_group": "Pc", "cell": {"a": 5.298, "b": 4.909, "c": 15.169, "beta": 90.6}, "sites": [["Re", "2a", 0, 0.2501, 0], ["Cl", "2a", 0.4249, 0.0377, 0.252], ["Cl", "2a", 0.5683, 0.4149, 0.2532], ["F", "2a", 0.132, 0.4662, 0.9102], ["F", "2a", 0.1438, 0.4805, 0.0847], ["F", "2a", 0.2928, 0.0376, 0.0003], ["F", "2a", 0.7073, 0.4626, 0.9998], ["F", "2a", 0.8558, 0.0208, 0.9151], ["F", "2a", 0.868, 0.033, 0.0895]]}}, "values": {"formation_energy_eV_per_atom": -1.853, "energy_above_hull_meV_per_atom": 25, "cohesive_energy_eV_per_atom": 3.62, "band_gap_eV": 0.43, "gap_is_direct": false, "least_direct_gap_eV": 0.45, "density_g_per_cm3": 3.85, "volume_Å3_per_atom": 17.78, "magnetic_order": "ferromagnetic", "kind_of_order_is_decided_in_this_method": false, "net_moment_μB_per_formula_unit": 1.0, "formation_energy_with_spin_orbit_eV_per_atom": -1.851, "band_gap_with_spin_orbit_eV": 0.42, "dimensions_of_bonding": 0, "is_polar": true, "nearest_neighbours_Å": {"Re–F": 1.83, "Cl–Cl": 2.0}, "neighbours": {"Re": "6 F (2 at 1.83, 2 at 1.84 and 2 at 1.85 Å) [ReF₆ octahedron]", "Cl1 and Cl2": "1 Cl at 2.00 Å", "F1, F2, F3, F4, F5 and F6": "1 Re at 1.83 to 1.85 Å"}, "lowest_mixture_of_other_formulas": [{"formula": "ReF6", "space_group": "Pnma", "share_of_atoms": 0.778, "formation_energy_eV_per_atom": -2.356, "structure_is_from": "the Materials Project"}, {"formula": "Cl2", "space_group": "Cmce", "share_of_atoms": 0.222, "formation_energy_eV_per_atom": -0.207, "structure_is_from": "the Materials Project"}], "energy_above_that_mixture_meV_per_atom": 25}, "notes_on_the_results": {"notes": ["The crystal's relaxation moved far from the starting structure.", "The strongest bonds, judged by their lengths, form separate ReF₆ and Cl₂ groups, and the shortest contact between those is F–F at 2.80 Å. That joins two of one kind of part, and not parts of different kinds.", "No other structure of this formula was found to lie lower.", "The magnetic order is undecided, since the lowest states are too close to rank with confidence.", "The band gap is indirect, from the zone-boundary point k = (0.5, 0, 0) to the zone-boundary point k = (0.5, 0.5, 0). Both edges of the gap belong to the majority spin. The least direct gap within one spin lies at the zone-boundary point k = (0.5, 0, 0). Here k is in the reciprocal axes of the conventional cell."]}, "run_times": {"relaxation_and_ground_state": ["The learned potential PET-MAD, first guess at the structure, which DFT may not use (18 atoms): 11 s on 4 vCPUs (Intel Xeon).", "r²SCAN+rVV10 single point, 26 runs (spin-polarised): from 5 s (18 atoms, 50 k-points, light settings) to 54 s (36 atoms, 24 k-points, light settings) on 16 vCPUs, summing to 11 min.", "r²SCAN+rVV10 single point (18 atoms, 40 k-points, light settings): 15 s on 4 vCPUs (Intel Xeon).", "r²SCAN+rVV10 relaxation, 6 runs (spin-polarised): from 44 s (36 atoms, 30 k-points, 2 steps) to 4.1 min (36 atoms, 30 k-points, 12 steps) on 16 vCPUs (Intel Xeon), summing to 10 min.", "r²SCAN+rVV10 single point with band energies, 3 runs (18 atoms, spin-polarised): from 14 s (40 k-points, bands at 13 k-points) to 88 s (120 k-points, bands at 126 k-points) on 16 vCPUs (Intel Xeon), summing to 2.9 min.", "r²SCAN+rVV10+SOC single point with band energies (18 atoms, 40 k-points, bands at 13 k-points): 45 s on 16 vCPUs (Intel Xeon).", "Together these used 6.6 vCPU-hours."]}}